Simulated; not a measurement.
{"formula": "Y8CuZn2", "space_group": "C2/m", "property": "relaxed structure and formation energy", "method": {"name": "r²SCAN", "program": "dft", "known_error": "On alloys and other crystals with few anions or none in our tests, it missed measured formation enthalpies by 0.05 eV per atom and volumes by 1.5% on average. Its competing phases and elements may have used any of our builds. Put on one zero, their energies agreed within 0.13 meV per atom in nine of ten, but about one magnetic run in fifty ended in another state."}, "notes": ["A learned potential took the relaxation's first steps, and DFT finished it. No distortion of lower symmetry was looked for, except any that an order of spins or orbitals brings, so the crystal may be unstable against one.", "The hull is built from a list of measured and predicted phases of these elements, in the same method. Most of those were relaxed by a learned potential and then loosely by DFT, which in a few left the potential's cell as it was.", "In our tests the cohesive energies of 22 transition metals missed by 0.4 eV per atom on average, and a compound carries its elements' errors in proportion.", "The states at the Fermi level are averaged over about 0.1 eV.", "A label such as Y1 counts that element's sites, in the structure's order.", "The formation energy is relative to hcp Y (ferromagnetic in r²SCAN, unlike the real metal; the moments lower that metal by about 40 meV per Y atom), fcc Cu and hcp Zn.", "Our list of phases has no other structure of this formula, so none was compared."], "caution": "Some of these results are doubtful; see the notes after them.", "values": {"formation_energy_eV_per_atom": -0.14, "energy_above_hull_meV_per_atom": 53, "cohesive_energy_eV_per_atom": 3.76, "band_gap_eV": 0.0, "states_at_fermi_level_per_eV_per_atom": 0.65, "unenhanced_sommerfeld_coefficient_mJ_per_K2_per_mol_of_atoms": 1.53, "density_g_per_cm3": 5.08, "volume_Å3_per_atom": 26.92, "magnetic_order": "ferromagnetic", "kind_of_order_is_decided_in_this_method": false, "net_moment_μB_per_formula_unit": 0.73, "dimensions_of_bonding": 3, "is_polar": false, "nearest_neighbours_Å": {"Y–Zn": 2.84, "Y–Cu": 2.98}, "neighbours": {"Y1": "1 Cu at 2.99 Å, 2 Zn at 3.33 Å and 10 Y at 3.41 to 3.81 Å", "Y2": "3 Zn (1 at 2.87 and 2 at 3.14 Å), 1 Cu at 2.98 Å and 7 Y at 3.41 to 3.80 Å", "Y3": "3 Zn (1 at 2.84 and 2 at 3.37 Å) and 8 Y at 3.41 to 3.61 Å", "Y4": "1 Zn at 2.92 Å, 2 Cu at 3.05 Å and 10 Y at 3.32 to 4.01 Å", "Cu": "8 Y (2 at 2.98, 2 at 2.99 and 4 at 3.05 Å) [cube]", "Zn": "9 Y at 2.84 to 3.37 Å"}, "lowest_mixture_of_other_formulas": [{"formula": "Y2Zn", "space_group": "Pnma", "share_of_atoms": 0.545, "formation_energy_eV_per_atom": -0.273, "structure_is_from": "OQMD"}, {"formula": "Y", "share_of_atoms": 0.273}, {"formula": "YCu", "space_group": "Pnma", "share_of_atoms": 0.182, "formation_energy_eV_per_atom": -0.242, "structure_is_from": "the Materials Project"}], "energy_above_that_mixture_meV_per_atom": 53}, "structure": {"cell": {"a": 17.837, "b": 5.123, "c": 6.777, "beta": 106.96}, "sites": [["Y", "4i", 0.0901, 0, 0.4477], ["Y", "4i", 0.1642, 0, 0.9752], ["Y", "4i", 0.2998, 0, 0.6774], ["Y", "4i", 0.4716, 0, 0.2128], ["Cu", "2a", 0, 0, 0], ["Zn", "4i", 0.3159, 0, 0.2732]], "relaxed_in": "r²SCAN", "before_relaxation": {"source": "a calculated one from the Alexandria database", "space_group": "C2/m", "cell": {"a": 17.784, "b": 5.114, "c": 6.804, "beta": 105.91}, "sites": [["Y", "4i", 0.0908, 0, 0.4498], ["Y", "4i", 0.1629, 0, 0.9718], ["Y", "4i", 0.2992, 0, 0.6801], ["Y", "4i", 0.4721, 0, 0.2178], ["Cu", "2a", 0, 0, 0], ["Zn", "4i", 0.3135, 0, 0.2717]]}}, "notes_on_the_results": {"notes": ["The magnetic order is undecided, since a rougher run with opposed spins, which are slight within the atomic spheres, ended near or below parallel spins and wasn't followed up. DFT often gives a metal weak moments that the real one lacks, so this one's may not be real."]}, "run_times": {"relaxation_and_ground_state": ["The learned potential PET-MAD, first guess at the structure, which DFT may not use (11 atoms): 13 s on 4 vCPUs (AMD EPYC).", "r²SCAN single point (11 atoms, 36 k-points, spin-polarised): 22 s on 4 vCPUs (AMD EPYC).", "r²SCAN single point, 13 runs: from 8 s (11 atoms, 200 k-points, light settings) to 82 s (22 atoms, 100 k-points, spin-polarised, light settings) on 16 vCPUs (AMD EPYC), summing to 6.5 min.", "r²SCAN relaxation, 3 runs (11 atoms): from 12 s (144 k-points, 4 steps) to 46 s (144 k-points, spin-polarised, 7 steps) on 16 vCPUs (AMD EPYC), summing to 80 s.", "r²SCAN single point with band energies (11 atoms, 320 k-points, bands at 233 k-points, spin-polarised): 53 s on 16 vCPUs (AMD EPYC).", "Together these used 2.4 vCPU-hours."]}}